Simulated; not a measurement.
{"title": "SiH₂ leaving (*Ge)(*Si)SiH₂, on Si₀.₅Ge₀.₅(100)-(2×1), with one H on each dimer atom (after 1 H₂), at site 2", "sort": "desorption of a product", "process": "chemical etching, by neutral molecules or atoms in a vacuum, with no ions, light or solvent", "equation": "(*Ge)(*Si)SiH₂ → the surface without it + SiH₂(g)", "notation": "A star marks an atom that is bound to the rest of the solid, a dot a dangling bond, and (g) one molecule or atom in the gas.", "surface": "Si₀.₅Ge₀.₅(100)-(2×1), with one H on each dimer atom. The surface had already been through (*Ge)(*GeH)(*Si)SiH + H₂(g) → (*Ge)(*Si)SiH₂ + *GeH₂. Each earlier step gave the lowest such product that a search found, whatever its barrier.", "series": [{"series": "A surface atom desorbs with its end groups (the atom's end groups: H₂; the atom's bonds to the solid: 2; the earlier steps: 1 × H₂; what leaves with it: H₂)", "what_changes": "the surface and its site", "here": "Si₀.₅Ge₀.₅(100)-(2×1), with one H on each dimer atom; site 2; (*Ge)(*Si)SiH₂"}], "method": {"slab": "The slab was cut from the bulk crystal, with 7 atomic layers and an H-capped back. The lowest 2 layers and their H are held. For this record DFT relaxed all but the 32 held atoms of the slab's 82 (Ge₂₈Si₂₈H₂₆), in a periodic cell of 11.07 by 11.07 Å at 90° (1.22 nm²) that is 25 Å high. The cell's sides and the held atoms' places were set beforehand, with our DFT code, another plane-wave PAW code.", "dft": "Plane-wave PAW DFT in VASP 6.6.1, with a cutoff of 500 eV, a 2×2 mesh of k-points shifted from Γ by 0.5 and 0.5 of a step, Gaussian smearing of 0.01 eV and a dipole correction. Each gas is one molecule in a box, at the same cutoff. The PAW datasets are VASP's Ge_GW, Ge_d, H_GW and Si, whose projectors are applied in real space on slabs. Of an element's two, the one with the d shell as valence is for its atoms in the bonds that the search named, those that leave, those bound to N, O or F before the step, and a gas's. Structures were converged on r²SCAN+rVV10's own forces, to 0.03 eV/Å unless a doubt says otherwise, by our optimiser, in which a learned potential only chooses the next point. Each energy is then a single point from a fresh start, with its total moment held at a whole number. Where a closed shell on a slab had orbitals that polarise easily, or a narrow gap, a start with opposed moments was tried too, and a triplet if that won, if the gap was narrow or, in r²SCAN+rVV10, if one atom had filled and empty levels close together. A molecule with a small gap was tried at other total moments. Other methods began from r²SCAN+rVV10's moments, and on a slab kept an open shell's total. The lowest state is given, and that search can miss a lower one. The values in HSE06-D3(BJ), rev-vdW-DF2 and RPBE are such single points on r²SCAN+rVV10's structures, and not those methods' own minima or saddles. RPBE has no dispersion term, so can put a state that dispersion binds, as it does a large adsorbed molecule, far too high. Short launches in RPBE start each run, seed its spins, and print the charges of r²SCAN+rVV10's orbitals, which they then hold still. Their energies and forces, of which VASP can warn, aren't used. HSE06's exact exchange is on VASP's coarser grid (PRECFOCK = Fast), which by an estimate puts about 1% of such cases off by 0.02 to 0.05 eV, or over 10% of a small value.", "search": "Paths were searched with the potential PET-MAD (PET-MAD-S 1.6, learned from r²SCAN without spin), with D3(BJ) added. From 2 choices of reacting atoms it relaxed 80 poses with the bonds half made, tried to climb from 2 of them to saddles, and drove the bonds from 10 other starts, and found 10 paths, repeats included. The choices were of these sorts: directly; with its two neighbours drawn together. 2 of the lowest paths were then tried in DFT. The record gives the lowest, preferring those without side reactions. A lower path, or another reaction altogether, may exist. Beside those counts, a second search from 23 new starts, with another learned potential, offered DFT no further path. The lowest product was also sought by a second search, from new starts.", "clusters": "A value “on a cluster” is the slab's in HSE06-D3(BJ), plus the named method's less HSE06-D3(BJ)'s on H20Ge7Si5, which is cut from each structure around the reacting atoms, with H on its 16 cut bonds. A gas is its own cluster. Those runs are PySCF's, all-electron and scalar-relativistic (X2C), with density fitting and no counterpoise correction. The functionals are in x2c-TZVPPall with added diffuse functions, and the VV10 and rVV10 terms are evaluated on densities that were converged without them. Whatever the cluster leaves out, such as most of a molecule's binding by dispersion, stays the hybrid's. As a test of the cut, the change from r²SCAN+rVV10 to HSE06-D3(BJ) in the reaction energy differs by 0.10 eV between cluster and slab, or 2% of that value. In six steps of deposition, ωB97M-V's values on a cluster lay a mean 0.07 eV (6%) from its values on the whole slab in our DFT code, mostly binding more, and 0.19 eV (25%) for one adsorption.", "zero_point_terms": "They are harmonic, from the vibrations of 13 atoms at and around the reacting bonds, with all the others held. DFT's are from central differences of 0.03 Å, which soften the turning of an X–H, so that a free H₂'s or HF's reads up to about 200i cm⁻¹. "}, "known_errors": ["Against seven measured activation energies of eliminations from silanes, halodisilanes and germanes in the gas, r²SCAN+rVV10 with zero-point terms was off by 0.18 eV on average (8%), and missed our mark on the changes between like reactions (0.28 eV off, or about 100% of their mean size). On those molecules ωB97M-V (7%) and CCSD(T) (5%) met our marks. Taking SiF₂, SiCl₂, GeCl₂ or GeBr₂ out of a whole dimer on a perfect (100) terrace needed about twice the energy that their measured desorption temperatures imply (2.1 eV or 93% more, for an assumed prefactor of 10¹⁴ per second), which missed our mark, so a real face probably loses them by another route. These checks, and any counts of repeated searches, are from calculations in our DFT code, another code. The quickest 26 of 28 steps that were searched afresh in both codes had the same sort of outcome, though in one a search found only a part of the path. Their r²SCAN+rVV10 barriers and other energies differed by a mean 0.018 eV (under 2%), and by at most 0.05 eV but for two reaction energies (0.13 and 0.28 eV), whose searches probably found different products. The other 2 weren't compared.", "In a random 44 steps with a whole barrier, a harder search from another seed moved that by a mean 0.04 eV (3%), and lowered no highest saddle by over 0.05 eV, but in two it found only a barrier 0.3 or 0.5 eV (5 or 48%) higher. Of eight with a partial or stray path, it lowered one by 1.05 eV (75% of those barriers' mean). Of 11 with no barrier, it gave a saddle in one. ", "Energies are electronic ones, extrapolated to no smearing, with no zero-point, thermal or entropy terms and no spin–orbit coupling. They hold for this slab and coverage, and the slab's size wasn't varied for this case.", "A surface that earlier steps prepared may not be in its lowest form. "], "doubts": ["The alloy is one random arrangement, with each layer half Ge and every dimer Si–Ge, whereas Ge gathers at a real face."], "reacting_bonds": {"mechanism_searched": "The reacting Si atom and its H₂ are drawn away from every atom that holds them.", "site_and_mechanism": "directly", "bonds_to_break": ["Si49–Ge41", "Si49–Si42"]}, "outcome": "No saddle was found. The atoms were dragged into the product's bonding, and fell out of it when they were let go. So as far as it was followed, the step needs only the rise to the products apart. The rest of the way to the gas wasn't calculated.", "values": [{"quantity": "rise with no saddle", "definition": "The energy of the products apart less that of the surface before the step. r²SCAN+rVV10 found no saddle on the way. The other methods didn't test for one.", "eV": {"r²SCAN+rVV10": 4.79, "HSE06-D3(BJ)": 4.92, "rev-vdW-DF2": 4.24, "RPBE": 3.68, "ωB97M-V on a cluster": 4.8}, "agreement": "The slab's 3 methods with dispersion span 0.68 eV, or 14% of r²SCAN+rVV10's value.", "zero_point_term_to_add_eV": {"r²SCAN+rVV10": -0.19}}, {"quantity": "reaction energy", "definition": "The energy of the products apart less that of the surface before the step. It's negative where the step releases energy. The surface after is the lowest of 2 relaxed forms.", "eV": {"r²SCAN+rVV10": 4.79, "HSE06-D3(BJ)": 4.92, "rev-vdW-DF2": 4.24, "RPBE": 3.68, "ωB97M-V on a cluster": 4.8}, "agreement": "The slab's 3 methods with dispersion agree on the sign, and span 0.68 eV, or 14% of r²SCAN+rVV10's value. RPBE, without dispersion, has the same sign as r²SCAN+rVV10.", "zero_point_term_to_add_eV": {"r²SCAN+rVV10": -0.19}}], "notes": ["A separate search over sites and conformers found no product of this equation alone that lies more than 0.05 eV below this path's."], "states": {"about": "All of these are r²SCAN+rVV10's, unless a key names another method. An atom's number is its place in the cell, and a bonded neighbour is any atom within about 1.3 times the sum of the covalent radii, which at a saddle can be a mere contact. Energies count from the surface before the step, with any arriving gas far away. Stiff vibrations are the harmonic ones above 1300 cm⁻¹, of the atoms around the reacting bonds alone. A slab's gap and edges are those of the whole thin slab at its k-points, surface states and underside included, so they aren't the material's own. Those points omit Γ, so they can overstate even the slab's gap, and serve only to compare states. Where a molecule has no bound empty level, its LUMO is a state of its box. The dipole is the whole cell's, and is positive where its positive end is on top. Bader's charges are left out where their basins were doubtful, and on a slab with covalent bonds between like atoms, where their signs can mislead. Hirshfeld's are on another scale, and are usually several times smaller. ", "in_order": [{"state": "the surface before the step", "is": "a minimum", "energy_eV": 0.0, "lengths_Å": {"Si49–Ge41": 2.39, "Si49–Si42": 2.35}, "stiff_vibrations_per_cm": [2083, 2084, 2158, 2193], "bonded_neighbours_Å": {"Ge41": "Si49 2.39, Ge36 2.43, Ge33 2.45, Ge56 2.45", "Si42": "Si49 2.35, Si37 2.36, Si34 2.38, Ge50 2.42", "Si49": "H81 1.49, H73 1.49, Si42 2.35, Ge41 2.39"}, "hirshfeld_charges_e": {"Ge41": -0.01, "Si42": 0.0, "Si49": 0.13}, "gap_eV": {"r²SCAN+rVV10": 1.75, "HSE06-D3(BJ)": 2.14}, "band_edges_from_the_vacuum_eV": {"r²SCAN+rVV10": {"highest_filled": -5.06, "lowest_empty": -3.32}, "HSE06-D3(BJ)": {"highest_filled": -5.29, "lowest_empty": -3.15}}, "dipole_e_Å": 0.01}, {"state": "the path's start", "is": "a minimum", "energy_eV": 0.0, "lengths_Å": {"Si49–Ge41": 2.39, "Si49–Si42": 2.35}}, {"state": "the path's end", "is": "no minimum, but the point to which the atoms were dragged", "energy_eV": 4.33, "lengths_Å": {"Si49–Ge41": 4.14, "Si49–Si42": 3.69}}, {"state": "the surface after the step", "is": "a minimum", "stiff_vibrations_per_cm": [2068, 2076], "bonded_neighbours_Å": {"Ge41": "Ge36 2.43, Ge33 2.47, Ge56 2.57", "Si42": "Si37 2.35, Si34 2.38, Ge50 2.49"}, "hirshfeld_charges_e": {"Ge41": 0.01, "Si42": 0.02}, "gap_eV": {"r²SCAN+rVV10": 0.69, "HSE06-D3(BJ)": 1.01}, "band_edges_from_the_vacuum_eV": {"r²SCAN+rVV10": {"highest_filled": -5.17, "lowest_empty": -4.48}, "HSE06-D3(BJ)": {"highest_filled": -5.34, "lowest_empty": -4.33}}, "dipole_e_Å": -0.04}, {"state": "the leaving gas", "is": "a molecule of SiH₂", "stiff_vibrations_per_cm": [2038, 2041], "bonded_neighbours_Å": {"Si49": "H81 1.52, H73 1.52"}, "hirshfeld_charges_e": {"Si49": 0.22}, "homo_lumo_gap_eV": {"r²SCAN+rVV10": 2.24, "HSE06-D3(BJ)": 3.01}}]}, "structures": {"about": "Positions in Å of the reacting groups and the atoms that hold them, with the vacuum along +z. The minima and saddles are r²SCAN+rVV10's. The slab is periodic in its plane, so two bonded atoms may be printed a cell apart.", "the path's start": "Ge33 2.70 5.48 12.59; Si34 5.54 8.34 12.62; Ge36 5.58 2.82 12.45; Si37 8.23 5.50 12.44; Ge41 4.19 4.11 13.97; Si42 6.95 6.88 13.86; Si49 5.48 5.67 15.24; Ge50 8.79 7.79 15.13; Ge56 3.25 2.18 15.16; H73 4.52 6.65 15.84; H81 6.18 5.01 16.36", "the surface after the step": "Ge33 2.74 5.51 12.63; Si34 5.50 8.30 12.65; Ge36 5.59 2.84 12.41; Si37 8.21 5.48 12.40; Ge41 4.47 4.35 13.96; Si42 6.76 6.66 13.84; Ge50 8.65 7.67 15.11; Ge56 3.39 2.34 15.14"}, "run_times": ["search for the lowest product with the learned potential PET-MAD and D3(BJ), 2 runs (82 atoms): 93 to 180 s each on 16 vCPUs (AMD EPYC).", "relaxations with the learned potential PET-MAD and D3(BJ) (82 atoms): 121 s on 8 vCPUs (AMD EPYC).", "search for the step's paths with the learned potential PET-MAD and D3(BJ) (82 atoms): 340 s on 16 vCPUs (AMD EPYC).", "starts for a second search with the learned potential PET-MAD and D3(BJ) (82 atoms): 173 s on 8 vCPUs (AMD EPYC).", "searches for saddles and their ends with a learned potential, and not DFT (82 atoms): 20 s on one shared H100.", "first guesses at the step's saddles with the learned potential PET-MAD and D3(BJ) (82 atoms): 136 s on 16 vCPUs (AMD EPYC).", "relaxations with a learned potential, and not DFT (79 atoms): 7 s on one shared H100.", "checks of the proposed structures with the learned potential PET-MAD and D3(BJ) (82 atoms): 28 s on 8 vCPUs (AMD EPYC).", "single points of a molecule or a capped cluster in HSE06-D3(BJ), ωB97M-V, r²SCAN+rVV10, in a triple-zeta basis, in PySCF (32 atoms): 352 s on 32 vCPUs (Intel Xeon).", "single points of a molecule or a capped cluster in HSE06-D3(BJ), ωB97M-V, r²SCAN+rVV10, in a triple-zeta basis, in PySCF (29 atoms): 436 s on 16 vCPUs (AMD EPYC).", "single points of a molecule or a capped cluster in HSE06-D3(BJ), ωB97M-V, r²SCAN+rVV10, in a triple-zeta basis, in PySCF (3 atoms): 7 s on 8 vCPUs (AMD EPYC)."]}